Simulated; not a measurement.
{"formula": "Rb3AuO", "space_group": "P6_3/mmc", "property": "Mössbauer parameters", "of": {"nucleus": "197Au"}, "method": {"name": "r²SCAN+rVV10", "program": "dft", "known_error": "Those of linear gold(I) were 11 to 38% too small, and those of square-planar gold(III) up to 1.9 mm/s off, most of all where the measured one is near zero."}, "notes": ["Spin–orbit coupling is left out, which can move the gradients at and beside Au. In our tests it moved some heavy elements' by next to nothing, and Bi's in Bi₂Se₃ by over half.", "The line was fitted to shifts from −1.47 to +2.45 mm/s, so one outside that range may be further off.", "The remaining notes are on the crystal's structure and ground state.", "In our tests on compounds of Rh, Ir, Pd, Pt or Au with oxygen or a halogen, the gap in r²SCAN+rVV10 was typically 30 to 50% narrower than HSE06's, which may itself be too wide."], "caution": "The crystal's structure or ground state is in some doubt; see the notes after the results.", "values": {"sites": {"Au": {"isomer_shift_mm_per_s": null, "quadrupole_splitting_mm_per_s": -0.22, "Vzz_1e21_V_per_m2": -2.08, "asymmetry": 0, "Vzz_axis": "along c"}}}, "structure": {"cell": {"a": 7.314, "c": 6.806}, "sites": [["Rb", "6h", 0.8399, 0.6798, 0.25], ["Au", "2c", "1/3", "2/3", 0.25], ["O", "2a", 0, 0, 0]], "relaxed_in": "r²SCAN+rVV10", "starting_structure": "a calculated one from the Alexandria database"}, "ground_state": {"method": "r²SCAN+rVV10", "program": "dft", "energy_above_hull_meV_per_atom": 19, "magnetic_order": "none"}, "notes_on_the_results": {"notes": ["The parameters are for atoms at rest. Velocities are for the γ ray of 77.3 keV. The splitting has the sign of eQVzz, for the ground level's tabulated quadrupole moment Q of +547 mb (Stone, IAEA, INDC(NDS)-0833, 2021).", "At Au the isomer shift comes out as +7.76 mm/s.", "By Löwdin's projections in the DFT code, Au's d orbitals hold 9.96 electrons, and dxy + dx²−y² − (dxz + dyz)/2 − dz² is 0.00, with z along the axis of Vzz. These counts move charge from anions to cations, so they compare only between sites with like neighbours, and to about 0.03 electron. A positive imbalance makes Vzz more positive, but uneven p orbitals, which aren't counted, often outweigh it.", "The isomer shift is against a source in Pt, from the density at the nucleus by a straight line that is fitted to the measured shifts of 12 sites. It misses those by nearly a fifth of their range, so the shift isn't given as a value.", "The remaining notes are on the crystal's structure and ground state.", "Another structure of this formula, one built by analogy with a form of Rb₃OCl, in space group Pnma, lies 11 meV per atom below the crystal."]}, "run_times": {"this_property": ["r²SCAN+rVV10 single point with electric field gradients (10 atoms, 150 k-points): 17 s on 4 vCPUs (Intel Xeon).", "r²SCAN+rVV10 single point (10 atoms, 150 k-points): 24 s on 4 vCPUs (Intel Xeon).", "Together these used 2.7 vCPU-minutes."]}}